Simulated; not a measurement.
{"formula": "La3Mg", "space_group": "I4/mmm", "property": "relaxed structure and formation energy", "method": {"name": "r²SCAN", "program": "dft", "known_error": "On alloys and other crystals with few anions or none in our tests, it missed measured formation enthalpies by 0.05 eV per atom and volumes by 1.5% on average. Its competing phases and elements may have used any of our builds. Put on one zero, their energies agreed within 0.13 meV per atom in nine of ten, but about one magnetic run in fifty ended in another state."}, "notes": ["The hull is built from a list of measured and predicted phases of these elements, in the same method. Most of those were relaxed by a learned potential and then loosely by DFT, which in a few left the potential's cell as it was.", "The states at the Fermi level are averaged over about 0.1 eV.", "A label such as La1 counts that element's sites, in the structure's order.", "The formation energy is relative to double hcp La and hcp Mg."], "caution": "Some of these results are doubtful; see the notes after them.", "values": {"formation_energy_eV_per_atom": -0.041, "energy_above_hull_meV_per_atom": 34, "cohesive_energy_eV_per_atom": 3.42, "band_gap_eV": 0.0, "states_at_fermi_level_per_eV_per_atom": 1.18, "unenhanced_sommerfeld_coefficient_mJ_per_K2_per_mol_of_atoms": 2.78, "density_g_per_cm3": 5.47, "volume_Å3_per_atom": 33.44, "magnetic_order": "none", "dimensions_of_bonding": 3, "is_polar": false, "nearest_neighbours_Å": {"La–La": 3.58, "La–Mg": 3.58}, "neighbours": {"La1": "4 Mg at 3.58 Å and 8 La at 3.64 Å [cuboctahedron]", "La2": "8 La (4 at 3.58 and 4 at 3.64 Å) and 4 Mg at 3.64 Å [cuboctahedron]", "Mg": "12 La (4 at 3.58 and 8 at 3.64 Å) [cuboctahedron]"}, "lowest_mixture_of_other_formulas": [{"formula": "La4Mg", "space_group": "I4/mmm", "share_of_atoms": 0.833, "formation_energy_eV_per_atom": -0.065, "structure_is_from": "the Materials Project"}, {"formula": "LaMg", "space_group": "Pm-3m", "share_of_atoms": 0.167, "formation_energy_eV_per_atom": -0.125, "structure_is_from": "the Materials Project"}], "energy_above_that_mixture_meV_per_atom": 34}, "structure": {"cell": {"a": 5.063, "c": 10.436}, "sites": [["La", "2a", 0, 0, 0], ["La", "4d", 0, 0.5, 0.25], ["Mg", "2b", 0, 0, 0.5]], "relaxed_in": "r²SCAN", "before_relaxation": {"source": "a calculated one from the Alexandria database", "space_group": "I4/mmm", "cell": {"a": 5.061, "c": 10.4}, "sites": [["La", "2a", 0, 0, 0], ["La", "4d", 0, 0.5, 0.25], ["Mg", "2b", 0, 0, 0.5]]}}, "notes_on_the_results": {"notes": ["DFT reaches this structure both by itself and after a learned potential has taken the relaxation's first steps. No distortion of lower symmetry was looked for, except any that an order of spins or orbitals brings, so the crystal may be unstable against one.", "Another structure of this formula, one built by analogy with a form of Tb₃Mg, in space group P4/mmm, lies 29 meV per atom below the crystal. That structure has a formation energy of −0.070 eV per atom and 35.0 Å³ per atom, and is listed with 4 atoms in its primitive cell. On its own mesh of k-points, that structure's gap is zero in r²SCAN.", "No lower state came from starting with parallel or opposed spins."]}, "run_times": {"relaxation_and_ground_state": ["The learned potential PET-MAD, first guess at the structure, which DFT may not use (4 atoms): 9 s on 4 vCPUs (Intel Xeon).", "r²SCAN single point, 17 runs: from 6 s (4 atoms, 245 k-points, light settings) to 68 s (8 atoms, 128 k-points, spin-polarised, light settings) on 4 vCPUs (Intel Xeon), summing to 6.4 min.", "r²SCAN relaxation, 3 runs (4 atoms): from 9 s (128 k-points, 3 steps) to 17 s (288 k-points, 5 steps) on 4 vCPUs (Intel Xeon), summing to 37 s.", "r²SCAN relaxation (4 atoms, 1,600 k-points, 4 steps): 13 s on 16 vCPUs (Intel Xeon).", "r²SCAN single point with band energies (4 atoms, 400 k-points, bands at 153 k-points): 18 s on 4 vCPUs (Intel Xeon).", "Together these used 33 vCPU-minutes."]}}